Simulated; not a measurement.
{"formula": "Au8SnSb2", "space_group": "P-1", "property": "band gap", "method": {"name": "HSE06, without phonons or spin–orbit coupling, but for the values that name the coupling", "program": "dft", "known_error": "In our tests HSE06 closed several narrow gaps, of up to 0.3 eV, and an optical one of 0.75 eV. A zero can also be false where the real crystal has a lower symmetry."}, "values": {"band_gap_eV": 0.0, "band_gap_with_spin_orbit_eV": 0.0}, "structure": {"cell": {"a": 3.985, "b": 6.684, "c": 9.178, "alpha": 108.6, "beta": 96.99, "gamma": 88.36}, "sites": [["Au", "2i", 0.1803, 0.076, 0.7336], ["Au", "2i", 0.2794, 0.6398, 0.0839], ["Au", "2i", 0.3648, 0.1792, 0.4461], ["Au", "2i", 0.4522, 0.7212, 0.8166], ["Sn", "1a", 0, 0, 0], ["Sb", "2i", 0.1121, 0.5955, 0.3567]], "relaxed_in": "r²SCAN", "starting_structure": "a calculated one from the Alexandria database"}, "ground_state": {"method": "r²SCAN", "program": "dft", "energy_above_hull_meV_per_atom": 76, "band_gap_eV": 0.0, "band_gap_with_spin_orbit_eV": 0.0, "magnetic_order": "none"}, "notes_on_the_results": {"notes": ["When HSE06 is made self-consistent with spin–orbit coupling, there is still no gap."]}, "run_times": {"this_property": ["HSE06 single point with band energies (11 atoms, 72 k-points, bands at 14 k-points): 33 s on 16 vCPUs (AMD EPYC).", "r²SCAN+SOC single point with band energies (11 atoms, 140 k-points, with a search for the band edges over many further k-points): 61 s on 16 vCPUs (Intel Xeon).", "HSE06+SOC single point with band energies (11 atoms, 72 k-points, bands at 4 k-points): 11 min on 32 vCPUs (Intel Xeon).", "Together these used 6.1 vCPU-hours."]}}